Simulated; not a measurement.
{"material": "amorphous Ge₁₄Sb₆Te₈₀", "family": "selector and phase-change alloys", "design": {"base": "Te", "second": "Sb", "second_percent": 6, "third": "Ge", "third_percent": 14, "fourth": null, "fourth_percent": 0}, "nominal_atomic_percent": {"Ge": 14.0, "Sb": 6.0, "Te": 80.0}, "method": "One cell of this glass, which learned potentials quenched from the melt and DFT then relaxed. One cell's values scatter about the glass's. The melts were cooled under a load, which was chosen to bring six trial glasses near their measured densities. So fast a quench leaves more disorder than a real glass has, and the composition may really crystallise or unmix. VASP then calculated the cells in r²SCAN+rVV10 at one k-point, without spin. A cell counts as relaxed if no force is over 0.15 eV/Å. A learned potential proposes how the ions follow a strain or a field, and directions in which it slides are pinned. That can leave one cell's modulus a fifth too high. The moduli are Voigt's averages, an upper bound. Neighbours are counted within 0.4 Å of the sum of their covalent radii but not across four-membered rings, and their means are over the atoms. The mean bond length averages each kind of bond's median. The formation energy is from the elements' crystals and molecules, whose runs had their own cutoff and k-meshes, with no correction. The electrons' responses are plain r²SCAN's. The spectrum is of independent electrons on a finer mesh, with the empty bands raised by HSE06's shift. Tauc's line is fitted where α is 100,000 to 400,000 per cm. The index is at 1550 nm, from that spectrum alone. The index leaves out the defects' absorption, below the Tauc gap or under 0.25 eV in r²SCAN. A nearly gapless cell's index can be a fifth from the others'.", "check_against_measurements": {"summary": "Against measurements on chalcogenide films and glasses, this method's mean error, and its root-mean-square error in a change, were: density 3% low and 4% (32 cases, and 1 with no value); Young's modulus 14% low and 20% (32 cases); index 7% high and 11% (18 cases); dielectric constant κ 4% high and 24% (8 cases, and 2 with no value); Tauc gap 22% low and 29% (27 cases). Over amorphous materials of all sorts, they were 1% high and 2% for 50 bond lengths, and 1% high and 13% for 53 coordination numbers. Between like materials the Tauc gap did no better than predicting no change. There were too few cases to judge dielectric constant κ. No formation energy or thermal conductivity was compared.", "properties": {"density": {"bar": "met", "least_change_taken_as_resolved": "10%"}, "Young's modulus": {"bar": "missed, with an error in a change of 20%, against a bar of 13% and 44% for predicting no change", "least_change_taken_as_resolved": "22%"}, "refractive index": {"bar": "missed, with an error in a change of 11%, against a bar of 3.5% and 22% for predicting no change", "least_change_taken_as_resolved": "13%"}, "mean bond length": {"bar": "missed, with an error in a change of 2.7% among films, against a bar of 2% and 22% for predicting no change", "least_change_taken_as_resolved": "4%"}, "mean coordination number": {"bar": "missed, with an error in a change of 13% (15% among films), against a bar of 10% and 69% for predicting no change", "least_change_taken_as_resolved": "17%"}}, "failed": {"Tauc gap, between like materials": "an error in a change of 29%, against a bar of 9% and 24% for predicting no change"}}, "atoms_in_the_cell": {"Ge": 14, "Sb": 6, "Te": 80}, "density_g_per_cm3": 5.625, "youngs_modulus_gpa": 21.334, "mean_coordination": 2.52, "mean_bond_length_angstrom": 2.778, "formation_energy_ev_per_atom": 0.071, "bulk_modulus_gpa": 16.084, "shear_modulus_gpa": 8.34, "failures": [], "structure_from_the_learned_potential": {"cubic_cell_side_angstrom": 15.083, "positions_angstrom": {"Ge": [[3.347, 13.751, 6.654], [13.293, 14.959, 9.745], [13.673, 5.603, 12.651], [1.757, 12.22, 2.27], [13.889, 11.243, 4.697], [10.611, 7.178, 8.25], [12.615, 14.403, 4.783], [0.846, 12.617, 9.41], [4.887, 5.274, 14.741], [13.724, 14.809, 13.668], [10.396, 8.48, 11.977], [4.424, 11.35, 9.416], [5.966, 3.867, 11.065], [0.639, 4.204, 9.847]], "Sb": [[4.703, 14.508, 3.399], [4.459, 12.744, 14.208], [11.848, 7.836, 4.957], [8.913, 3.966, 6.849], [12.424, 11.355, 11.031], [0.228, 0.583, 2.17]], "Te": [[4.687, 5.74, 8.35], [3.061, 0.892, 5.224], [14.166, 13.408, 0.802], [10.168, 6.273, 3.258], [6.676, 8.538, 14.671], [0.626, 9.253, 10.773], [7.656, 1.969, 10.153], [7.719, 9.713, 4.054], [12.21, 8.244, 10.089], [9.874, 11.739, 9.827], [3.48, 3.48, 1.026], [14.133, 4.717, 2.594], [9.104, 12.036, 14.341], [0.43, 6.56, 8.593], [3.751, 2.371, 11.542], [14.309, 9.526, 6.629], [2.218, 10.845, 8.088], [0.953, 4.538, 12.397], [9.707, 6.325, 13.292], [0.063, 13.552, 4.964], [6.753, 3.56, 13.65], [3.464, 8.345, 5.745], [11.787, 13.972, 12.132], [11.516, 1.156, 6.278], [7.812, 5.468, 4.696], [12.49, 5.846, 14.933], [4.626, 13.763, 10.35], [13.464, 2.965, 9.383], [0.887, 7.019, 0.112], [3.498, 7.565, 14.407], [6.323, 11.048, 7.64], [5.07, 3.999, 5.064], [11.287, 10.252, 13.703], [9.137, 1.307, 13.327], [11.335, 3.263, 3.3], [8.438, 9.408, 10.559], [0.995, 15.046, 12.586], [14.859, 0.972, 7.451], [9.915, 9.073, 6.605], [1.767, 5.709, 2.589], [2.882, 7.225, 9.857], [4.379, 9.67, 11.392], [3.663, 11.953, 4.354], [6.356, 2.665, 7.274], [8.277, 1.267, 4.282], [6.057, 14.069, 7.547], [9.86, 9.515, 2.361], [8.616, 0.797, 0.988], [0.923, 12.254, 11.99], [7.062, 6.926, 12.286], [6.332, 11.057, 12.778], [1.373, 5.214, 6.043], [14.811, 3.253, 4.891], [11.893, 4.683, 11.023], [14.765, 9.968, 2.584], [12.832, 2.09, 14.27], [12.271, 5.707, 6.818], [9.585, 3.408, 1.117], [0.419, 7.854, 4.513], [2.853, 10.72, 0.245], [2.85, 14.761, 1.18], [6.055, 2.39, 2.921], [5.921, 8.109, 7.15], [11.377, 12.102, 4.857], [5.585, 10.044, 2.192], [0.385, 2.409, 15.039], [4.892, 1.495, 14.461], [14.239, 8.227, 12.893], [4.62, 7.48, 3.294], [10.815, 0.157, 8.738], [1.889, 15.004, 8.913], [12.218, 0.608, 2.495], [6.516, 12.904, 1.046], [2.913, 3.222, 8.917], [7.34, 14.792, 11.811], [10.301, 12.229, 1.823], [8.58, 5.743, 9.034], [6.748, 6.206, 1.284], [7.492, 13.786, 4.989], [13.518, 12.431, 8.444]]}}, "structure_relaxed_by_dft": {"cubic_cell_side_angstrom": 15.225, "positions_angstrom": {"Ge": [[3.392, 14.205, 6.569], [13.452, 14.969, 9.554], [13.825, 5.476, 12.801], [0.71, 12.537, 1.687], [13.716, 11.528, 4.548], [10.781, 7.409, 8.491], [12.633, 14.696, 4.607], [0.849, 12.389, 9.398], [4.873, 5.197, 14.735], [13.847, 14.906, 13.422], [10.472, 8.558, 12.321], [4.452, 11.352, 9.385], [6.205, 3.606, 11.141], [0.667, 4.326, 9.927]], "Sb": [[4.43, 14.724, 3.252], [3.972, 12.802, 14.455], [12.109, 7.901, 5.098], [9.337, 4.085, 7.043], [12.412, 11.562, 11.153], [0.245, 1.303, 2.639]], "Te": [[4.766, 5.759, 8.488], [3.009, 1.144, 5.216], [13.812, 12.998, 15.21], [10.622, 6.112, 3.374], [6.563, 8.458, 14.653], [1.329, 9.175, 11.964], [7.705, 1.498, 10.326], [7.516, 9.842, 3.974], [12.329, 8.466, 10.407], [9.857, 11.787, 10.027], [3.651, 3.479, 1.239], [15.13, 4.103, 3.12], [9.22, 11.937, 14.508], [0.507, 6.754, 8.812], [3.787, 2.373, 11.473], [14.605, 9.787, 6.32], [2.303, 10.739, 8.002], [1.028, 4.511, 12.518], [9.952, 6.245, 13.493], [15.109, 13.746, 4.846], [6.756, 3.211, 13.809], [4.09, 8.841, 5.774], [11.756, 14.302, 11.947], [11.933, 1.519, 6.098], [8.302, 5.494, 4.808], [12.489, 5.752, 15.022], [4.547, 13.73, 10.415], [13.748, 2.936, 9.416], [0.687, 7.081, 0.335], [3.336, 7.558, 14.745], [6.472, 11.282, 7.725], [5.386, 4.196, 5.374], [11.496, 10.422, 13.93], [8.978, 1.058, 13.547], [11.826, 3.118, 2.819], [8.428, 9.419, 10.966], [0.898, 15.206, 12.187], [15.05, 0.847, 7.359], [10.13, 9.177, 6.664], [2.668, 6.01, 2.959], [2.944, 7.164, 10.096], [4.631, 9.605, 11.292], [3.476, 12.388, 4.688], [6.746, 2.759, 7.318], [8.312, 1.2, 4.361], [5.961, 14.216, 7.651], [9.845, 9.568, 2.517], [8.601, 0.608, 1.147], [1.001, 12.295, 12.041], [7.157, 6.879, 12.402], [6.002, 11.2, 13.091], [1.982, 6.421, 5.861], [0.091, 4.253, 5.88], [12.123, 4.68, 11.007], [14.135, 10.27, 2.297], [13.017, 2.025, 14.245], [12.526, 5.95, 7.174], [9.508, 3.215, 1.215], [0.562, 8.425, 4.078], [2.408, 10.79, 0.401], [2.451, 14.941, 1.113], [6.101, 2.491, 3.132], [6.179, 8.094, 7.415], [11.303, 12.47, 5.109], [5.477, 10.27, 2.082], [0.267, 2.603, 0.057], [4.603, 1.349, 14.777], [14.395, 8.137, 13.292], [5.162, 7.368, 3.36], [11.059, 0.326, 8.438], [1.877, 14.832, 8.817], [12.557, 0.451, 2.11], [6.184, 12.932, 1.085], [2.884, 3.224, 8.949], [7.171, 14.638, 12.083], [10.088, 12.264, 1.931], [8.759, 5.892, 9.199], [6.823, 6.126, 1.143], [7.244, 13.952, 4.987], [13.646, 12.321, 8.44]]}}, "run_times": ["melt and quench on a learned NEP in LAMMPS, and an anneal on PET-MAD-S 1.6, 6 runs (100 atoms): 606 to 1,105 s each on 4 vCPUs (AMD EPYC, Intel Xeon).", "r²SCAN+rVV10 relaxation in VASP, 6 runs (100 atoms): 718 to 5,359 s each on 16 vCPUs (AMD EPYC, Intel Xeon).", "a step, with no result, 3 runs: 61 to 145 s each on 16 vCPUs (AMD EPYC, Intel Xeon).", "r²SCAN+rVV10 elastic constants in VASP, 5 runs (100 atoms): 1,335 to 2,289 s each on 16 vCPUs (AMD EPYC).", "HSE06 levels in VASP, 3 runs (100 atoms): 166 to 254 s each on 16 vCPUs (AMD EPYC, Intel Xeon).", "r²SCAN optical spectrum in VASP, 3 runs (100 atoms): 735 to 1,233 s each on 16 vCPUs (AMD EPYC)."]}